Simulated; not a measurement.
{"material": "amorphous La₀.₈Be₀.₂O₁.₄ on GaN", "family": "amorphous insulators on GaN and silicon carbide", "design": {"channel": "GaN", "host": "La", "guest": "Be", "share": 0.2, "nitrogen": 0}, "what": "one periodic stack of amorphous La₀.₈Be₀.₂O₁.₄ and GaN(0001), with two interfaces", "formula": "Be9Ga120La36H18N120O72", "method": "Quenched from the melt with the learned potential PET-MAD, and partly relaxed in r²SCAN with the channel's inner planes held. The barriers use this stack's line-up, HSE06 edges for the channel, and dielectric-dependent PBE0 edges for the vibrating glass. The channel is two mirrored halves, whose backs are capped with hydrogen and face each other across a gap.", "check_against_measurements": {"summary": "Barriers for holes were compared with 18 photoemission values from three groups, mostly of simple oxides on GaN. A change of insulator within one group's values was 0.63 eV off, against 1.03 eV for predicting no change, but among the metal oxides alone it was hardly better than predicting no change. Barriers for electrons failed the same check (1.6 eV off, no better than no change), and oxynitrides, the interface's own dipole and the other properties are unchecked.", "properties": {"barrier for holes": {"bar": "missed, with an error in a change of 0.63 eV, where 0.5 was allowed and predicting no change gives 1.03", "least_change_taken_as_resolved": "0.65 eV"}}, "failed": {"barrier for electrons": "an error in a change of 1.63 eV, against a bar of 0.50 and 1.60 for predicting no change"}}, "known_limit": "Against 12 measured cases on GaN and SiC, ten of this method's conduction edges were within about 0.8 eV, as often high as low. MgO's was about 3 eV too low, and that of an oxide of Al and Ti 1.5 eV too high. So a change in the barrier for electrons between insulators was no better than predicting none.", "caveats": ["By our own rule, a cell is partly crystallised if its cations' strongest Bragg peak is over half a perfect crystal's. Glassy ones have 0.15 to 0.4 of it, and some lie between.", "The hybrid's gaps of these glasses can miss those of real films by about 2 eV either way. Silica's is 9.9 eV against a measured 8.9 (Afanas'ev and Stesmans, 2000), and MgO's barriers on GaN are 2.3 eV for holes and 0.1 for electrons, against a measured 1.2 and 2.8 (Supardan and colleagues, 2019)."], "against_photoemission": "This very pair wasn't compared. In the check's La₂O₃ on GaN, the barrier for holes is 0.97 eV below one group's measured value. This design may miss by another amount.", "quench_ps": 13.8, "partly_crystallised": false, "strongest_bragg_peak_of_the_cations": 0.285, "barriers_ev": {"electrons": 1.954, "holes": 0.127}, "r2scan_gap_at_one_k_point_ev": 2.142, "largest_force_left_ev_angstrom": 0.228, "structure_from_learned_potential": {"lattice_angstrom": [[9.567, 5.524, 0.0], [-9.567, 5.524, 0.0], [0.0, 0.0, 47.899]], "sites_fractional": [["Ga", 0.9975, 0.4975, 0.5777], ["Ga", 0.1709, 0.8357, 0.5873], ["Ga", 0.001, 0.0, 0.5894], ["Ga", 0.1631, 0.3318, 0.5854], ["Ga", 0.3357, 0.6653, 0.5781], ["Ga", 0.3391, 0.1679, 0.587], ["Ga", 0.503, 0.4993, 0.5875], ["Ga", 0.6668, 0.8311, 0.5863], ["Ga", 0.5059, 0.0035, 0.5832], ["Ga", 0.6684, 0.3273, 0.5862], ["Ga", 0.8269, 0.6668, 0.5878], ["Ga", 0.8311, 0.1634, 0.5836], ["N", 0.1671, 0.6657, 0.5723], ["N", 0.3347, 0.9994, 0.5723], ["N", 0.1683, 0.1662, 0.5737], ["N", 0.3334, 0.4965, 0.5729], ["N", 0.5009, 0.8321, 0.5715], ["N", 0.5047, 0.3349, 0.573], ["N", 0.6644, 0.6648, 0.5718], ["N", 0.8346, 0.9973, 0.5729], ["N", 0.6706, 0.1684, 0.5698], ["N", 0.8322, 0.5018, 0.5731], ["N", 0.0001, 0.8313, 0.5746], ["N", 0.9987, 0.332, 0.5707], ["Ga", 0.1669, 0.6688, 0.5299], ["Ga", 0.3333, 0.0007, 0.5316], ["Ga", 0.1666, 0.165, 0.5324], ["Ga", 0.334, 0.4973, 0.5309], ["Ga", 0.5028, 0.8353, 0.5303], ["Ga", 0.5003, 0.3332, 0.5321], ["Ga", 0.6663, 0.6663, 0.5317], ["Ga", 0.8342, 0.9989, 0.5319], ["Ga", 0.6675, 0.1677, 0.5303], ["Ga", 0.8302, 0.5004, 0.5311], ["Ga", 0.9994, 0.8335, 0.5329], ["Ga", 0.9997, 0.3312, 0.53], ["N", 0.0, 0.5, 0.5182], ["N", 0.1667, 0.8333, 0.5182], ["N", 0.0, 0.0, 0.5182], ["N", 0.1667, 0.3333, 0.5182], ["N", 0.3333, 0.6667, 0.5182], ["N", 0.3333, 0.1667, 0.5182], ["N", 0.5, 0.5, 0.5182], ["N", 0.6667, 0.8333, 0.5182], ["N", 0.5, 0.0, 0.5182], ["N", 0.6667, 0.3333, 0.5182], ["N", 0.8333, 0.6667, 0.5182], ["N", 0.8333, 0.1667, 0.5182], ["Ga", 0.0, 0.5, 0.4773], ["Ga", 0.1667, 0.8333, 0.4773], ["Ga", 0.0, 0.0, 0.4773], ["Ga", 0.1667, 0.3333, 0.4773], ["Ga", 0.3333, 0.6667, 0.4773], ["Ga", 0.3333, 0.1667, 0.4773], ["Ga", 0.5, 0.5, 0.4773], ["Ga", 0.6667, 0.8333, 0.4773], ["Ga", 0.5, 0.0, 0.4773], ["Ga", 0.6667, 0.3333, 0.4773], ["Ga", 0.8333, 0.6667, 0.4773], ["Ga", 0.8333, 0.1667, 0.4773], ["N", 0.1667, 0.6667, 0.464], ["N", 0.3333, 1.0, 0.464], ["N", 0.1667, 0.1667, 0.464], ["N", 0.3333, 0.5, 0.464], ["N", 0.5, 0.8333, 0.464], ["N", 0.5, 0.3333, 0.464], ["N", 0.6667, 0.6667, 0.464], ["N", 0.8333, 1.0, 0.464], ["N", 0.6667, 0.1667, 0.464], ["N", 0.8333, 0.5, 0.464], ["N", 0.0, 0.8333, 0.464], ["N", 1.0, 0.3333, 0.464], ["Ga", 0.1667, 0.6667, 0.4231], ["Ga", 0.3333, 1.0, 0.4231], ["Ga", 0.1667, 0.1667, 0.4231], ["Ga", 0.3333, 0.5, 0.4231], ["Ga", 0.5, 0.8333, 0.4231], ["Ga", 0.5, 0.3333, 0.4231], ["Ga", 0.6667, 0.6667, 0.4231], ["Ga", 0.8333, 1.0, 0.4231], ["Ga", 0.6667, 0.1667, 0.4231], ["Ga", 0.8333, 0.5, 0.4231], ["Ga", 0.0, 0.8333, 0.4231], ["Ga", 1.0, 0.3333, 0.4231], ["N", 0.0, 0.5, 0.4097], ["N", 0.1667, 0.8333, 0.4097], ["N", 0.0, 0.0, 0.4097], ["N", 0.1667, 0.3333, 0.4097], ["N", 0.3333, 0.6667, 0.4097], ["N", 0.3333, 0.1667, 0.4097], ["N", 0.5, 0.5, 0.4097], ["N", 0.6667, 0.8333, 0.4097], ["N", 0.5, 0.0, 0.4097], ["N", 0.6667, 0.3333, 0.4097], ["N", 0.8333, 0.6667, 0.4097], ["N", 0.8333, 0.1667, 0.4097], ["Ga", 0.0, 0.5, 0.3689], ["Ga", 0.1667, 0.8333, 0.3689], ["Ga", 0.0, 0.0, 0.3689], ["Ga", 0.1667, 0.3333, 0.3689], ["Ga", 0.3333, 0.6667, 0.3689], ["Ga", 0.3333, 0.1667, 0.3689], ["Ga", 0.5, 0.5, 0.3689], ["Ga", 0.6667, 0.8333, 0.3689], ["Ga", 0.5, 0.0, 0.3689], ["Ga", 0.6667, 0.3333, 0.3689], ["Ga", 0.8333, 0.6667, 0.3689], ["Ga", 0.8333, 0.1667, 0.3689], ["N", 0.1667, 0.6667, 0.3555], ["N", 0.3333, 1.0, 0.3555], ["N", 0.1667, 0.1667, 0.3555], ["N", 0.3333, 0.5, 0.3555], ["N", 0.5, 0.8333, 0.3555], ["N", 0.5, 0.3333, 0.3555], ["N", 0.6667, 0.6667, 0.3555], ["N", 0.8333, 1.0, 0.3555], ["N", 0.6667, 0.1667, 0.3555], ["N", 0.8333, 0.5, 0.3555], ["N", 0.0, 0.8333, 0.3555], ["N", 1.0, 0.3333, 0.3555], ["H", 0.3333, 1.0, 0.3342], ["H", 0.1667, 0.1667, 0.3342], ["H", 0.3333, 0.5, 0.3342], ["H", 0.5, 0.8333, 0.3342], ["H", 0.6667, 0.6667, 0.3342], ["H", 0.6667, 0.1667, 0.3342], ["H", 0.8333, 0.5, 0.3342], ["H", 0.0, 0.8333, 0.3342], ["H", 1.0, 0.3333, 0.3342], ["Ga", 0.9988, 0.4992, 0.0072], ["Ga", 0.1677, 0.8384, 0.9974], ["Ga", 0.984, 0.9827, 0.0026], ["Ga", 0.1623, 0.327, 0.9993], ["Ga", 0.3332, 0.6633, 0.9972], ["Ga", 0.3317, 0.1653, 0.0083], ["Ga", 0.5073, 0.5048, 0.0002], ["Ga", 0.6647, 0.8326, 0.0003], ["Ga", 0.5024, 0.001, 0.9994], ["Ga", 0.6637, 0.3297, 0.9998], ["Ga", 0.8409, 0.6639, 0.998], ["Ga", 0.8288, 0.1642, 0.0022], ["N", 0.1674, 0.669, 0.0117], ["N", 0.3344, 0.9987, 0.0134], ["N", 0.1589, 0.1577, 0.0129], ["N", 0.3321, 0.4955, 0.0121], ["N", 0.4937, 0.8303, 0.0129], ["N", 0.4993, 0.3334, 0.0138], ["N", 0.6749, 0.669, 0.0132], ["N", 0.8278, 0.9995, 0.0151], ["N", 0.6633, 0.1659, 0.0148], ["N", 0.8293, 0.494, 0.0141], ["N", 0.0031, 0.8258, 0.0145], ["N", 0.0003, 0.3319, 0.0138], ["Ga", 0.1693, 0.6694, 0.0541], ["Ga", 0.3337, 0.9973, 0.0549], ["Ga", 0.1638, 0.1656, 0.0551], ["Ga", 0.3336, 0.5002, 0.0534], ["Ga", 0.4994, 0.8329, 0.0537], ["Ga", 0.5022, 0.3356, 0.0552], ["Ga", 0.6689, 0.6679, 0.0539], ["Ga", 0.8316, 0.9993, 0.0551], ["Ga", 0.6657, 0.1664, 0.0547], ["Ga", 0.8313, 0.4999, 0.055], ["Ga", 0.0004, 0.8311, 0.0545], ["Ga", 0.9999, 0.3318, 0.0552], ["N", 0.0, 0.5, 0.0676], ["N", 0.1667, 0.8333, 0.0676], ["N", 0.0, 0.0, 0.0676], ["N", 0.1667, 0.3333, 0.0676], ["N", 0.3333, 0.6667, 0.0676], ["N", 0.3333, 0.1667, 0.0676], ["N", 0.5, 0.5, 0.0676], ["N", 0.6667, 0.8333, 0.0676], ["N", 0.5, 0.0, 0.0676], ["N", 0.6667, 0.3333, 0.0676], ["N", 0.8333, 0.6667, 0.0676], ["N", 0.8333, 0.1667, 0.0676], ["Ga", 0.0, 0.5, 0.1084], ["Ga", 0.1667, 0.8333, 0.1084], ["Ga", 0.0, 0.0, 0.1084], ["Ga", 0.1667, 0.3333, 0.1084], ["Ga", 0.3333, 0.6667, 0.1084], ["Ga", 0.3333, 0.1667, 0.1084], ["Ga", 0.5, 0.5, 0.1084], ["Ga", 0.6667, 0.8333, 0.1084], ["Ga", 0.5, 0.0, 0.1084], ["Ga", 0.6667, 0.3333, 0.1084], ["Ga", 0.8333, 0.6667, 0.1084], ["Ga", 0.8333, 0.1667, 0.1084], ["N", 0.1667, 0.6667, 0.1218], ["N", 0.3333, 1.0, 0.1218], ["N", 0.1667, 0.1667, 0.1218], ["N", 0.3333, 0.5, 0.1218], ["N", 0.5, 0.8333, 0.1218], ["N", 0.5, 0.3333, 0.1218], ["N", 0.6667, 0.6667, 0.1218], ["N", 0.8333, 1.0, 0.1218], ["N", 0.6667, 0.1667, 0.1218], ["N", 0.8333, 0.5, 0.1218], ["N", 0.0, 0.8333, 0.1218], ["N", 1.0, 0.3333, 0.1218], ["Ga", 0.1667, 0.6667, 0.1627], ["Ga", 0.3333, 1.0, 0.1627], ["Ga", 0.1667, 0.1667, 0.1627], ["Ga", 0.3333, 0.5, 0.1627], ["Ga", 0.5, 0.8333, 0.1627], ["Ga", 0.5, 0.3333, 0.1627], ["Ga", 0.6667, 0.6667, 0.1627], ["Ga", 0.8333, 1.0, 0.1627], ["Ga", 0.6667, 0.1667, 0.1627], ["Ga", 0.8333, 0.5, 0.1627], ["Ga", 0.0, 0.8333, 0.1627], ["Ga", 1.0, 0.3333, 0.1627], ["N", 0.0, 0.5, 0.176], ["N", 0.1667, 0.8333, 0.176], ["N", 0.0, 0.0, 0.176], ["N", 0.1667, 0.3333, 0.176], ["N", 0.3333, 0.6667, 0.176], ["N", 0.3333, 0.1667, 0.176], ["N", 0.5, 0.5, 0.176], ["N", 0.6667, 0.8333, 0.176], ["N", 0.5, 0.0, 0.176], ["N", 0.6667, 0.3333, 0.176], ["N", 0.8333, 0.6667, 0.176], ["N", 0.8333, 0.1667, 0.176], ["Ga", 0.0, 0.5, 0.2169], ["Ga", 0.1667, 0.8333, 0.2169], ["Ga", 0.0, 0.0, 0.2169], ["Ga", 0.1667, 0.3333, 0.2169], ["Ga", 0.3333, 0.6667, 0.2169], ["Ga", 0.3333, 0.1667, 0.2169], ["Ga", 0.5, 0.5, 0.2169], ["Ga", 0.6667, 0.8333, 0.2169], ["Ga", 0.5, 0.0, 0.2169], ["Ga", 0.6667, 0.3333, 0.2169], ["Ga", 0.8333, 0.6667, 0.2169], ["Ga", 0.8333, 0.1667, 0.2169], ["N", 0.1667, 0.6667, 0.2302], ["N", 0.3333, 1.0, 0.2302], ["N", 0.1667, 0.1667, 0.2302], ["N", 0.3333, 0.5, 0.2302], ["N", 0.5, 0.8333, 0.2302], ["N", 0.5, 0.3333, 0.2302], ["N", 0.6667, 0.6667, 0.2302], ["N", 0.8333, 1.0, 0.2302], ["N", 0.6667, 0.1667, 0.2302], ["N", 0.8333, 0.5, 0.2302], ["N", 0.0, 0.8333, 0.2302], ["N", 1.0, 0.3333, 0.2302], ["H", 0.3333, 1.0, 0.2515], ["H", 0.1667, 0.1667, 0.2515], ["H", 0.3333, 0.5, 0.2515], ["H", 0.5, 0.8333, 0.2515], ["H", 0.6667, 0.6667, 0.2515], ["H", 0.6667, 0.1667, 0.2515], ["H", 0.8333, 0.5, 0.2515], ["H", 0.0, 0.8333, 0.2515], ["H", 1.0, 0.3333, 0.2515], ["La", 0.2008, 0.3971, 0.7424], ["O", 0.404, 0.8396, 0.6876], ["O", 0.2816, 0.5486, 0.8993], ["La", 0.3065, 0.8662, 0.8543], ["O", 0.2088, 0.0198, 0.6731], ["La", 0.3471, 0.4499, 0.9358], ["La", 0.821, 0.3347, 0.781], ["O", 0.9304, 0.7947, 0.9037], ["Be", 0.6809, 0.1846, 0.954], ["O", 0.6559, 0.808, 0.6239], ["O", 0.5258, 0.0371, 0.9613], ["O", 0.0356, 0.9197, 0.8552], ["La", 0.9662, 0.2479, 0.9274], ["O", 0.9182, 0.9071, 0.9684], ["Be", 0.0556, 0.3066, 0.6905], ["O", 0.8693, 0.0144, 0.918], ["Be", 0.2813, 0.7841, 0.713], ["O", 0.4209, 0.8513, 0.8079], ["La", 0.4685, 0.6196, 0.867], ["O", 0.0038, 0.4779, 0.9205], ["La", 0.7926, 0.9736, 0.6592], ["O", 0.2201, 0.3841, 0.6891], ["O", 0.8241, 0.4509, 0.8735], ["O", 0.9856, 0.3293, 0.7159], ["O", 0.6975, 0.7283, 0.8424], ["O", 0.1392, 0.2953, 0.9615], ["O", 0.6588, 0.7192, 0.766], ["La", 0.7483, 0.7204, 0.7122], ["O", 0.2828, 0.2182, 0.9204], ["O", 0.3084, 0.6408, 0.9593], ["O", 0.0932, 0.7141, 0.8754], ["O", 0.8377, 0.1751, 0.6222], ["O", 0.5223, 0.2445, 0.8834], ["La", 0.0765, 0.993, 0.9354], ["La", 0.8606, 0.6796, 0.7765], ["La", 0.6516, 0.8544, 0.8041], ["O", 0.9992, 0.5586, 0.7663], ["O", 0.136, 0.1649, 0.735], ["O", 0.9595, 0.8594, 0.7444], ["Be", 0.5288, 0.3871, 0.883], ["O", 0.3492, 0.9188, 0.7366], ["La", 0.6417, 0.4289, 0.6555], ["O", 0.4768, 0.5465, 0.7278], ["O", 0.9189, 0.3594, 0.8288], ["O", 0.5, 0.2559, 0.6905], ["La", 0.5938, 0.0503, 0.7099], ["La", 0.2003, 0.7086, 0.9276], ["O", 0.5106, 0.5141, 0.6257], ["La", 0.2312, 0.17, 0.8692], ["La", 0.7304, 0.7132, 0.9376], ["La", 0.168, 0.9778, 0.7196], ["O", 0.36, 0.1749, 0.625], ["O", 0.0029, 0.0038, 0.6278], ["Be", 0.9837, 0.2549, 0.6358], ["Be", 0.0659, 0.8468, 0.8838], ["O", 0.1913, 0.8788, 0.9593], ["O", 0.6227, 0.7771, 0.8976], ["La", 0.9009, 0.0542, 0.7482], ["La", 0.7804, 0.4524, 0.9224], ["O", 0.3328, 0.0668, 0.834], ["La", 0.2081, 0.207, 0.6535], ["La", 0.526, 0.3439, 0.7328], ["O", 0.0075, 0.2805, 0.7757], ["La", 0.1459, 0.9986, 0.8028], ["La", 0.6154, 0.9391, 0.9269], ["La", 0.9756, 0.5414, 0.7161], ["O", 0.723, 0.9412, 0.7118], ["O", 0.6626, 0.1139, 0.666], ["La", 0.6992, 0.2219, 0.8555], ["O", 0.3775, 0.5709, 0.7778], ["O", 0.8096, 0.1712, 0.9646], ["O", 0.7918, 0.6528, 0.6258], ["O", 0.0798, 0.7601, 0.8115], ["La", 0.4774, 0.3295, 0.8129], ["O", 0.6128, 0.2194, 0.8121], ["Be", 0.5038, 0.6181, 0.7577], ["O", 0.1301, 0.7626, 0.7], ["O", 0.5528, 0.0233, 0.6196], ["La", 0.0721, 0.4783, 0.8696], ["O", 0.7442, 0.0362, 0.8434], ["O", 0.6919, 0.3063, 0.6236], ["O", 0.6566, 0.3088, 0.9618], ["O", 0.1295, 0.3349, 0.6227], ["O", 0.0394, 0.2317, 0.8739], ["O", 0.755, 0.5307, 0.7394], ["O", 0.7313, 0.5035, 0.8089], ["O", 0.3826, 0.1925, 0.7736], ["La", 0.8718, 0.6438, 0.8464], ["O", 0.2028, 0.2143, 0.8217], ["La", 0.4265, 0.1104, 0.9224], ["La", 0.3853, 0.994, 0.6515], ["O", 0.9837, 0.2082, 0.6661], ["O", 0.4395, 0.3978, 0.8587], ["O", 0.6398, 0.2242, 0.7459], ["O", 0.5341, 0.5117, 0.9627], ["O", 0.9216, 0.8917, 0.6853], ["La", 0.0017, 0.7892, 0.6553], ["Be", 0.6363, 0.6669, 0.6359], ["Be", 0.6869, 0.1604, 0.6336], ["O", 0.9177, 0.971, 0.7972], ["O", 0.6202, 0.6638, 0.6701], ["O", 0.6297, 0.8164, 0.963], ["O", 0.2439, 0.6252, 0.7229], ["O", 0.7051, 0.1931, 0.9188], ["O", 0.2092, 0.9683, 0.8968], ["La", 0.8368, 0.9291, 0.8724], ["O", 0.7064, 0.0466, 0.7761], ["O", 0.8556, 0.6227, 0.961], ["La", 0.9818, 0.1898, 0.8206], ["O", 0.5913, 0.5027, 0.9047], ["La", 0.482, 0.0412, 0.7781], ["La", 0.3931, 0.6195, 0.6866], ["La", 0.2191, 0.6465, 0.7933], ["O", 0.8374, 0.5778, 0.6821], ["O", 0.4086, 0.8952, 0.9017], ["O", 0.1923, 0.8253, 0.6248], ["O", 0.2607, 0.6212, 0.8415]]}, "structure_after_r2scan": {"lattice_angstrom": [[9.567, 5.524, 0.0], [-9.567, 5.524, 0.0], [0.0, 0.0, 47.899]], "sites_fractional": [["Ga", 0.9981, 0.4974, 0.5786], ["Ga", 0.1722, 0.8358, 0.5876], ["Ga", 0.0014, 0.9992, 0.5901], ["Ga", 0.1645, 0.3305, 0.5862], ["Ga", 0.3363, 0.6657, 0.5789], ["Ga", 0.3392, 0.1684, 0.5876], ["Ga", 0.5046, 0.5009, 0.5876], ["Ga", 0.6681, 0.8323, 0.5864], ["Ga", 0.5073, 0.0044, 0.5839], ["Ga", 0.6693, 0.3274, 0.5863], ["Ga", 0.829, 0.6679, 0.5879], ["Ga", 0.8317, 0.1637, 0.5852], ["N", 0.1677, 0.6655, 0.5721], ["N", 0.3363, 0.0003, 0.5724], ["N", 0.1686, 0.1653, 0.5737], ["N", 0.334, 0.4968, 0.5729], ["N", 0.5014, 0.8326, 0.5716], ["N", 0.5054, 0.3354, 0.5731], ["N", 0.6662, 0.6662, 0.5717], ["N", 0.8359, 0.999, 0.573], ["N", 0.6725, 0.1687, 0.57], ["N", 0.8333, 0.502, 0.5729], ["N", 0.002, 0.832, 0.5743], ["N", 0.9995, 0.3318, 0.5714], ["Ga", 0.1669, 0.6686, 0.5303], ["Ga", 0.3336, 0.0009, 0.5321], ["Ga", 0.1665, 0.1647, 0.5329], ["Ga", 0.3339, 0.4972, 0.5314], ["Ga", 0.5027, 0.8353, 0.5308], ["Ga", 0.5004, 0.3333, 0.5325], ["Ga", 0.6666, 0.6665, 0.5319], ["Ga", 0.8345, 0.9995, 0.5325], ["Ga", 0.6679, 0.1677, 0.5307], ["Ga", 0.8305, 0.5006, 0.5315], ["Ga", 0.9996, 0.8337, 0.5332], ["Ga", 0.9996, 0.3309, 0.5307], ["N", 0.0, 0.5, 0.5182], ["N", 0.1667, 0.8333, 0.5182], ["N", 0.0, 0.0, 0.5182], ["N", 0.1667, 0.3333, 0.5182], ["N", 0.3333, 0.6667, 0.5182], ["N", 0.3333, 0.1667, 0.5182], ["N", 0.5, 0.5, 0.5182], ["N", 0.6667, 0.8333, 0.5182], ["N", 0.5, 0.0, 0.5182], ["N", 0.6667, 0.3333, 0.5182], ["N", 0.8333, 0.6667, 0.5182], ["N", 0.8333, 0.1667, 0.5182], ["Ga", 0.0, 0.5, 0.4773], ["Ga", 0.1667, 0.8333, 0.4773], ["Ga", 0.0, 0.0, 0.4773], ["Ga", 0.1667, 0.3333, 0.4773], ["Ga", 0.3333, 0.6667, 0.4773], ["Ga", 0.3333, 0.1667, 0.4773], ["Ga", 0.5, 0.5, 0.4773], ["Ga", 0.6667, 0.8333, 0.4773], ["Ga", 0.5, 0.0, 0.4773], ["Ga", 0.6667, 0.3333, 0.4773], ["Ga", 0.8333, 0.6667, 0.4773], ["Ga", 0.8333, 0.1667, 0.4773], ["N", 0.1667, 0.6667, 0.464], ["N", 0.3333, 1.0, 0.464], ["N", 0.1667, 0.1667, 0.464], ["N", 0.3333, 0.5, 0.464], ["N", 0.5, 0.8333, 0.464], ["N", 0.5, 0.3333, 0.464], ["N", 0.6667, 0.6667, 0.464], ["N", 0.8333, 1.0, 0.464], ["N", 0.6667, 0.1667, 0.464], ["N", 0.8333, 0.5, 0.464], ["N", 0.0, 0.8333, 0.464], ["N", 1.0, 0.3333, 0.464], ["Ga", 0.1667, 0.6667, 0.4231], ["Ga", 0.3333, 1.0, 0.4231], ["Ga", 0.1667, 0.1667, 0.4231], ["Ga", 0.3333, 0.5, 0.4231], ["Ga", 0.5, 0.8333, 0.4231], ["Ga", 0.5, 0.3333, 0.4231], ["Ga", 0.6667, 0.6667, 0.4231], ["Ga", 0.8333, 1.0, 0.4231], ["Ga", 0.6667, 0.1667, 0.4231], ["Ga", 0.8333, 0.5, 0.4231], ["Ga", 0.0, 0.8333, 0.4231], ["Ga", 1.0, 0.3333, 0.4231], ["N", 0.0, 0.5, 0.4097], ["N", 0.1667, 0.8333, 0.4097], ["N", 0.0, 0.0, 0.4097], ["N", 0.1667, 0.3333, 0.4097], ["N", 0.3333, 0.6667, 0.4097], ["N", 0.3333, 0.1667, 0.4097], ["N", 0.5, 0.5, 0.4097], ["N", 0.6667, 0.8333, 0.4097], ["N", 0.5, 0.0, 0.4097], ["N", 0.6667, 0.3333, 0.4097], ["N", 0.8333, 0.6667, 0.4097], ["N", 0.8333, 0.1667, 0.4097], ["Ga", 0.0, 0.5, 0.3689], ["Ga", 0.1667, 0.8333, 0.3689], ["Ga", 0.0, 0.0, 0.3689], ["Ga", 0.1667, 0.3333, 0.3689], ["Ga", 0.3333, 0.6667, 0.3689], ["Ga", 0.3333, 0.1667, 0.3689], ["Ga", 0.5, 0.5, 0.3689], ["Ga", 0.6667, 0.8333, 0.3689], ["Ga", 0.5, 0.0, 0.3689], ["Ga", 0.6667, 0.3333, 0.3689], ["Ga", 0.8333, 0.6667, 0.3689], ["Ga", 0.8333, 0.1667, 0.3689], ["N", 0.1667, 0.6667, 0.3555], ["N", 0.3333, 1.0, 0.3555], ["N", 0.1667, 0.1667, 0.3555], ["N", 0.3333, 0.5, 0.3555], ["N", 0.5, 0.8333, 0.3555], ["N", 0.5, 0.3333, 0.3555], ["N", 0.6667, 0.6667, 0.3555], ["N", 0.8333, 1.0, 0.3555], ["N", 0.6667, 0.1667, 0.3555], ["N", 0.8333, 0.5, 0.3555], ["N", 0.0, 0.8333, 0.3555], ["N", 1.0, 0.3333, 0.3555], ["H", 0.3333, 1.0, 0.3342], ["H", 0.1667, 0.1667, 0.3342], ["H", 0.3333, 0.5, 0.3342], ["H", 0.5, 0.8333, 0.3342], ["H", 0.6667, 0.6667, 0.3342], ["H", 0.6667, 0.1667, 0.3342], ["H", 0.8333, 0.5, 0.3342], ["H", 0.0, 0.8333, 0.3342], ["H", 1.0, 0.3333, 0.3342], ["Ga", 0.9984, 0.5012, 0.0063], ["Ga", 0.1666, 0.8418, 0.9962], ["Ga", 0.9843, 0.9859, 0.0016], ["Ga", 0.1619, 0.3306, 0.9984], ["Ga", 0.3319, 0.6665, 0.9965], ["Ga", 0.3318, 0.1672, 0.0072], ["Ga", 0.5063, 0.5068, 0.9983], ["Ga", 0.6639, 0.8345, 0.9996], ["Ga", 0.5014, 0.0025, 0.9992], ["Ga", 0.6627, 0.3309, 0.0001], ["Ga", 0.8393, 0.6653, 0.9973], ["Ga", 0.8283, 0.1669, 0.0014], ["N", 0.1664, 0.6718, 0.0115], ["N", 0.3333, 0.0003, 0.0133], ["N", 0.1593, 0.1609, 0.0125], ["N", 0.332, 0.4987, 0.0116], ["N", 0.4934, 0.8319, 0.0128], ["N", 0.4983, 0.3365, 0.0136], ["N", 0.6732, 0.6699, 0.0127], ["N", 0.8274, 0.0014, 0.0146], ["N", 0.6627, 0.1669, 0.015], ["N", 0.8293, 0.4961, 0.014], ["N", 0.0017, 0.8281, 0.014], ["N", 0.0001, 0.3341, 0.0138], ["Ga", 0.1692, 0.6698, 0.0535], ["Ga", 0.3335, 0.9977, 0.0544], ["Ga", 0.1638, 0.1659, 0.0545], ["Ga", 0.3338, 0.5006, 0.0528], ["Ga", 0.4992, 0.833, 0.0533], ["Ga", 0.5018, 0.3361, 0.0547], ["Ga", 0.6684, 0.6677, 0.0532], ["Ga", 0.8314, 0.9995, 0.0546], ["Ga", 0.6657, 0.1663, 0.0545], ["Ga", 0.8315, 0.5002, 0.0546], ["Ga", 0.0002, 0.8313, 0.0539], ["Ga", 0.9999, 0.3322, 0.0548], ["N", 0.0, 0.5, 0.0676], ["N", 0.1667, 0.8333, 0.0676], ["N", 0.0, 0.0, 0.0676], ["N", 0.1667, 0.3333, 0.0676], ["N", 0.3333, 0.6667, 0.0676], ["N", 0.3333, 0.1667, 0.0676], ["N", 0.5, 0.5, 0.0676], ["N", 0.6667, 0.8333, 0.0676], ["N", 0.5, 0.0, 0.0676], ["N", 0.6667, 0.3333, 0.0676], ["N", 0.8333, 0.6667, 0.0676], ["N", 0.8333, 0.1667, 0.0676], ["Ga", 0.0, 0.5, 0.1084], ["Ga", 0.1667, 0.8333, 0.1084], ["Ga", 0.0, 0.0, 0.1084], ["Ga", 0.1667, 0.3333, 0.1084], ["Ga", 0.3333, 0.6667, 0.1084], ["Ga", 0.3333, 0.1667, 0.1084], ["Ga", 0.5, 0.5, 0.1084], ["Ga", 0.6667, 0.8333, 0.1084], ["Ga", 0.5, 0.0, 0.1084], ["Ga", 0.6667, 0.3333, 0.1084], ["Ga", 0.8333, 0.6667, 0.1084], ["Ga", 0.8333, 0.1667, 0.1084], ["N", 0.1667, 0.6667, 0.1218], ["N", 0.3333, 1.0, 0.1218], ["N", 0.1667, 0.1667, 0.1218], ["N", 0.3333, 0.5, 0.1218], ["N", 0.5, 0.8333, 0.1218], ["N", 0.5, 0.3333, 0.1218], ["N", 0.6667, 0.6667, 0.1218], ["N", 0.8333, 1.0, 0.1218], ["N", 0.6667, 0.1667, 0.1218], ["N", 0.8333, 0.5, 0.1218], ["N", 0.0, 0.8333, 0.1218], ["N", 1.0, 0.3333, 0.1218], ["Ga", 0.1667, 0.6667, 0.1627], ["Ga", 0.3333, 1.0, 0.1627], ["Ga", 0.1667, 0.1667, 0.1627], ["Ga", 0.3333, 0.5, 0.1627], ["Ga", 0.5, 0.8333, 0.1627], ["Ga", 0.5, 0.3333, 0.1627], ["Ga", 0.6667, 0.6667, 0.1627], ["Ga", 0.8333, 1.0, 0.1627], ["Ga", 0.6667, 0.1667, 0.1627], ["Ga", 0.8333, 0.5, 0.1627], ["Ga", 0.0, 0.8333, 0.1627], ["Ga", 1.0, 0.3333, 0.1627], ["N", 0.0, 0.5, 0.176], ["N", 0.1667, 0.8333, 0.176], ["N", 0.0, 0.0, 0.176], ["N", 0.1667, 0.3333, 0.176], ["N", 0.3333, 0.6667, 0.176], ["N", 0.3333, 0.1667, 0.176], ["N", 0.5, 0.5, 0.176], ["N", 0.6667, 0.8333, 0.176], ["N", 0.5, 0.0, 0.176], ["N", 0.6667, 0.3333, 0.176], ["N", 0.8333, 0.6667, 0.176], ["N", 0.8333, 0.1667, 0.176], ["Ga", 0.0, 0.5, 0.2169], ["Ga", 0.1667, 0.8333, 0.2169], ["Ga", 0.0, 0.0, 0.2169], ["Ga", 0.1667, 0.3333, 0.2169], ["Ga", 0.3333, 0.6667, 0.2169], ["Ga", 0.3333, 0.1667, 0.2169], ["Ga", 0.5, 0.5, 0.2169], ["Ga", 0.6667, 0.8333, 0.2169], ["Ga", 0.5, 0.0, 0.2169], ["Ga", 0.6667, 0.3333, 0.2169], ["Ga", 0.8333, 0.6667, 0.2169], ["Ga", 0.8333, 0.1667, 0.2169], ["N", 0.1667, 0.6667, 0.2302], ["N", 0.3333, 1.0, 0.2302], ["N", 0.1667, 0.1667, 0.2302], ["N", 0.3333, 0.5, 0.2302], ["N", 0.5, 0.8333, 0.2302], ["N", 0.5, 0.3333, 0.2302], ["N", 0.6667, 0.6667, 0.2302], ["N", 0.8333, 1.0, 0.2302], ["N", 0.6667, 0.1667, 0.2302], ["N", 0.8333, 0.5, 0.2302], ["N", 0.0, 0.8333, 0.2302], ["N", 1.0, 0.3333, 0.2302], ["H", 0.3333, 1.0, 0.2515], ["H", 0.1667, 0.1667, 0.2515], ["H", 0.3333, 0.5, 0.2515], ["H", 0.5, 0.8333, 0.2515], ["H", 0.6667, 0.6667, 0.2515], ["H", 0.6667, 0.1667, 0.2515], ["H", 0.8333, 0.5, 0.2515], ["H", 0.0, 0.8333, 0.2515], ["H", 1.0, 0.3333, 0.2515], ["La", 0.2073, 0.3989, 0.7433], ["O", 0.4031, 0.839, 0.6896], ["O", 0.2744, 0.5648, 0.898], ["La", 0.2853, 0.8734, 0.8479], ["O", 0.2141, 0.0192, 0.673], ["La", 0.3373, 0.4613, 0.9342], ["La", 0.8174, 0.3335, 0.7754], ["O", 0.9252, 0.8148, 0.9005], ["Be", 0.673, 0.1851, 0.9543], ["O", 0.656, 0.8116, 0.6238], ["O", 0.5217, 0.0384, 0.9615], ["O", 0.0393, 0.9458, 0.8525], ["La", 0.9625, 0.2576, 0.9254], ["O", 0.9229, 0.9179, 0.9671], ["Be", 0.0549, 0.3128, 0.6916], ["O", 0.8606, 0.0232, 0.9176], ["Be", 0.2827, 0.7877, 0.7158], ["O", 0.4378, 0.8673, 0.8069], ["La", 0.4527, 0.6477, 0.8641], ["O", 0.9991, 0.4871, 0.9186], ["La", 0.7992, 0.9715, 0.6603], ["O", 0.2188, 0.4065, 0.6899], ["O", 0.8118, 0.4419, 0.8726], ["O", 0.9794, 0.3326, 0.7166], ["O", 0.6813, 0.7607, 0.8426], ["O", 0.1367, 0.3059, 0.9607], ["O", 0.673, 0.7379, 0.7653], ["La", 0.7555, 0.7224, 0.7139], ["O", 0.28, 0.2288, 0.9198], ["O", 0.3013, 0.6463, 0.9588], ["O", 0.0697, 0.722, 0.8709], ["O", 0.8413, 0.1756, 0.6239], ["O", 0.5099, 0.2573, 0.8831], ["La", 0.0758, 0.0054, 0.9329], ["La", 0.8716, 0.687, 0.7797], ["La", 0.6598, 0.8786, 0.8021], ["O", 0.0028, 0.5689, 0.7679], ["O", 0.1331, 0.172, 0.7304], ["O", 0.9705, 0.8717, 0.7476], ["Be", 0.5341, 0.4068, 0.8812], ["O", 0.3469, 0.922, 0.7381], ["La", 0.6463, 0.4364, 0.6549], ["O", 0.4905, 0.5636, 0.7279], ["O", 0.9033, 0.3646, 0.8253], ["O", 0.4605, 0.301, 0.6856], ["La", 0.5957, 0.0401, 0.7131], ["La", 0.1994, 0.7175, 0.9245], ["O", 0.5128, 0.5189, 0.6255], ["La", 0.2427, 0.188, 0.867], ["La", 0.7339, 0.7246, 0.9355], ["La", 0.1681, 0.9814, 0.72], ["O", 0.3611, 0.1756, 0.6251], ["O", 0.9977, 0.9951, 0.6282], ["Be", 0.9904, 0.249, 0.6371], ["Be", 0.0601, 0.8632, 0.8799], ["O", 0.1892, 0.8863, 0.9584], ["O", 0.6139, 0.7804, 0.8978], ["La", 0.9032, 0.0602, 0.7472], ["La", 0.7707, 0.4439, 0.9228], ["O", 0.3484, 0.0919, 0.8303], ["La", 0.2331, 0.2247, 0.658], ["La", 0.5185, 0.3516, 0.7311], ["O", 0.0137, 0.2881, 0.7741], ["La", 0.1491, 0.0291, 0.799], ["La", 0.6079, 0.9414, 0.9263], ["La", 0.9779, 0.5472, 0.7174], ["O", 0.7264, 0.9355, 0.7103], ["O", 0.6521, 0.124, 0.6676], ["La", 0.6753, 0.2328, 0.8483], ["O", 0.4039, 0.5423, 0.7806], ["O", 0.8099, 0.1839, 0.9644], ["O", 0.797, 0.6556, 0.6256], ["O", 0.1482, 0.8184, 0.8033], ["La", 0.4657, 0.3787, 0.8076], ["O", 0.6158, 0.2601, 0.8042], ["Be", 0.5218, 0.6221, 0.7588], ["O", 0.1336, 0.7626, 0.7011], ["O", 0.5566, 0.0257, 0.62], ["La", 0.0522, 0.4931, 0.8658], ["O", 0.7437, 0.0627, 0.841], ["O", 0.6975, 0.3096, 0.6234], ["O", 0.6467, 0.3083, 0.9625], ["O", 0.1347, 0.3299, 0.6234], ["O", 0.0377, 0.2391, 0.8741], ["O", 0.7567, 0.5305, 0.7436], ["O", 0.7208, 0.543, 0.8144], ["O", 0.3644, 0.2081, 0.7699], ["La", 0.81, 0.6386, 0.8563], ["O", 0.2145, 0.2458, 0.8207], ["La", 0.4212, 0.111, 0.9204], ["La", 0.3887, 0.9924, 0.6523], ["O", 0.9917, 0.2071, 0.6676], ["O", 0.4498, 0.4299, 0.8578], ["O", 0.6196, 0.2245, 0.7413], ["O", 0.5251, 0.5146, 0.9606], ["O", 0.9327, 0.8946, 0.6872], ["La", 0.0059, 0.7923, 0.6558], ["Be", 0.6344, 0.6714, 0.6363], ["Be", 0.6882, 0.164, 0.6351], ["O", 0.9187, 0.9986, 0.7968], ["O", 0.6296, 0.6749, 0.6698], ["O", 0.6289, 0.8199, 0.9626], ["O", 0.2523, 0.637, 0.7297], ["O", 0.6942, 0.1942, 0.9196], ["O", 0.2043, 0.9752, 0.8945], ["La", 0.8373, 0.9578, 0.8708], ["O", 0.7005, 0.0634, 0.7695], ["O", 0.8491, 0.6245, 0.9605], ["La", 0.9878, 0.2142, 0.8207], ["O", 0.6343, 0.5307, 0.8996], ["La", 0.4675, 0.0592, 0.7791], ["La", 0.4056, 0.6301, 0.6885], ["La", 0.2311, 0.6704, 0.7869], ["O", 0.8354, 0.5774, 0.6836], ["O", 0.4037, 0.8998, 0.9001], ["O", 0.1952, 0.8205, 0.6247], ["O", 0.2451, 0.6312, 0.8377]]}, "definitions": "The barrier for holes is the channel's valence edge less the insulator's, and that for electrons is the insulator's conduction edge less the channel's. By our own rule, the glass's valence edge passes over one filled level for every 20 anions, which in oxides usually puts it 0.2 to 0.7 eV under the highest, and with nitrogen can put it further. Its conduction edge passes over up to as many empty levels that are spread over fewer than ten atoms.", "run_times": ["r²SCAN and HSE06 on the channel's crystal (4 atoms): 11 s on 16 vCPUs (Intel Xeon).", "melt, quench and vibrations of the glass with PET-MAD, 6 runs (96 atoms): 1,559 to 2,398 s each on 4 vCPUs (AMD EPYC).", "r²SCAN relaxation of the glass in the DFT code, 6 runs (96 atoms): 263 to 1,312 s each on 16 vCPUs (Intel Xeon).", "levels of the glass in the DFT code, once with HSE06 and twice with dielectric-dependent PBE0, 6 runs (96 atoms): 370 to 572 s each on 16 vCPUs (Intel Xeon).", "melt and quench of the insulator on the channel with PET-MAD, 10 runs (285 atoms): 829 to 1,765 s each on 16 vCPUs (AMD EPYC, Intel Xeon).", "r²SCAN relaxation of the stack in the DFT code, 10 runs (375 atoms): 429 to 1,520 s each on 16 vCPUs (Intel Xeon)."]}